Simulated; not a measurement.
{"formula": "Rb(H2SeO3)(HSeO3)", "space_group": "P2_12_12_1", "property": "relaxed structure and ground state", "method": {"name": "optB86b-vdW", "program": "VASP 6.6.1", "in_general": "The crystal is relaxed with density functional theory in VASP, a plane-wave PAW code, using optB86b-vdW, a nonlocal van der Waals functional, with spin. DFT starts from a learned potential's guess (PET-MAD or PET-OMat) where that lies near the starting structure, and from the starting structure too where the guess goes far. A few collinear magnetic orders are tried wherever a moment survives, and the relaxation keeps the starting symmetry unless such an order lowers it. All this is at 0 K, for perfectly ordered crystals, without zero-point energy, spin–orbit coupling or a Hubbard U. VASP gives the energies, forces and stresses, and our own optimiser moves the atoms and the cell, with the stress corrected for the finite cutoff."}, "structure": {"cell": {"a": 5.915, "b": 6.178, "c": 17.782}, "sites": [["Rb", "4a", 0.0163, 0.0246, 0.3319], ["H", "4a", 0.0343, 0.2584, 0.7151], ["H", "4a", 0.1428, 0.0439, 0.1387], ["H", "4a", 0.2293, 0.7067, 0.5174], ["Se", "4a", 0.02, 0.9109, 0.9948], ["Se", "4a", 0.0369, 0.4459, 0.8568], ["O", "4a", 0.0379, 0.4471, 0.4115], ["O", "4a", 0.0465, 0.7297, 0.835], ["O", "4a", 0.1784, 0.3268, 0.7864], ["O", "4a", 0.2072, 0.5641, 0.547], ["O", "4a", 0.2436, 0.8978, 0.6788], ["O", "4a", 0.2499, 0.0682, 0.9784]], "relaxed_in": "optB86b-vdW", "starting_structure": "a measured one from the Crystallography Open Database", "before_relaxation": {"space_group": "P2_12_12_1", "cell": {"a": 5.899, "b": 6.243, "c": 17.909}, "sites": [["Rb", "4a", 0.0121, 0.0163, 0.3322], ["H", "4a", 0.0215, 0.252, 0.7205], ["H", "4a", 0.1486, 0.0346, 0.1354], ["H", "4a", 0.232, 0.7093, 0.5114], ["Se", "4a", 0.0191, 0.9187, 0.9914], ["Se", "4a", 0.0337, 0.4536, 0.855], ["O", "4a", 0.027, 0.4393, 0.4147], ["O", "4a", 0.0588, 0.7203, 0.8285], ["O", "4a", 0.1729, 0.3248, 0.7889], ["O", "4a", 0.2067, 0.5674, 0.5417], ["O", "4a", 0.2417, 0.9059, 0.6752], ["O", "4a", 0.2425, 0.0708, 0.9733]]}}, "values": {"volume_Å3_per_atom": 13.54, "density_g_per_cm3": 3.5, "formation_energy_eV_per_atom": -1.112, "band_gap_eV": 4.05, "least_direct_gap_eV": 4.05, "magnetic_order": "none"}, "measured": ["Measured at an unlisted temperature: a = 5.899 Å, b = 6.243 Å and c = 17.909 Å (Kristallografiya 22, 69, 1977; COD 1530500). The relaxed volume is 1.5% smaller. In the measured cell, the relaxed fractional coordinates put every atom within 0.15 Å of its measured place. One Se atom's 3 nearest O in the measured crystal lie at a mean of 1.71 Å, and in the relaxed one the same atoms lie at a mean of 1.76 Å. Either the calculation or the measurement may be at fault, since published coordinates are often much less sure than the cell."], "notes_on_the_results": {"notes": ["Relaxed Rb(H₂SeO₃)(HSeO₃): space group P2_12_12_1, 48 atoms in the primitive cell, 13.54 Å³ per atom, 3.50 g/cm³", "Neighbours: Rb has 8 O at 2.88 to 3.11 Å [1 more O at 3.66 Å]. H1, H2 and H3 have 1 O at 1.03 to 1.04 Å, and face 1 O at 1.51 to 1.59 Å (O–H···O 172 to 175°). Se1 and Se2 have 3 O at 1.68 to 1.80 Å [SeO₃ trigonal pyramid]. O1 and O6 have 1 H at 1.51 to 1.56 Å on another atom, 1 Se at 1.70 to 1.72 Å and 1 Rb at 2.97 to 3.00 Å. O2 and O4 have 1 H at 1.03 Å, 1 Se at 1.80 Å and 1 Rb at 2.88 to 3.00 Å. O3 has 1 H at 1.59 Å on another atom, 1 Se at 1.68 Å and 2 Rb at 2.94 and 3.04 Å. O5 has 1 H at 1.04 Å, 1 Se at 1.80 Å and 2 Rb at 3.07 and 3.11 Å.", "Formation energy: −1.112 eV per atom, from bcc Rb (space group Im-3m), H₂ molecules, trigonal Se (space group P3_121) and O₂ molecules.", "Magnetism: no moments survive from a start with parallel spins.", "Band gap (optB86b-vdW): 4.05 eV, direct, at the zone-boundary point k = (0, 0.5, 0). The conduction bands are as low at Γ, to within 0.01 eV. Here k is in the reciprocal axes of the conventional cell."]}, "run_times": {"this_calculation": ["The learned potential PET-MAD, first guess at the structure, which DFT may not use (48 atoms): 28 s on 4 vCPUs (AMD EPYC).", "VASP, optB86b-vdW single point, 2 runs (48 atoms): 2.1 min (9 k-points, spin-polarised, light settings) and 21 min (32 k-points) on 32 vCPUs (AMD EPYC).", "The learned potential PET-OMat, finite-difference Hessian to precondition DFT's relaxation (48 atoms): 15 s on 4 vCPUs (Intel Xeon).", "VASP, optB86b-vdW relaxation (48 atoms, 9 k-points, 6 steps): 8.5 min on 32 vCPUs (AMD EPYC).", "VASP, optB86b-vdW single point with band energies (48 atoms, 18 k-points, bands at 80 k-points): 19 min on 32 vCPUs (AMD EPYC).", "Together these used 27 vCPU-hours."]}}